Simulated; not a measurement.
{"formula": "Ba2NpO5", "space_group": "C2/c", "property": "magnetic ground state among collinear orders", "method": {"name": "r²SCAN", "program": "dft", "known_error": "On compounds of Ce, Yb and the actinides in our tests, it told rightly whether a magnet has a net moment or is an antiferromagnet in 29 of 41, and gave moments to 30 of 43 that have no magnetic order."}, "notes": ["The moments are spins alone, and a site's is that within a sphere whose radius is about 0.4 of its atom's shortest bond.", "A label such as O2 counts that element's sites, in the structure's order.", "The values with spin–orbit coupling rest on a further run, with no atom moved and the spins started along c. All the others leave it out. A small change in an actinide's spin doesn't show that the coupling matters little.", "A partly filled 5f shell has several states in r²SCAN, and a calculation can end in one that is up to 0.1 eV per atom above the lowest, with another gap and another ranking of the magnetic orders.", "The moments on neptunium are the spins alone, without the orbital moment, which opposes the spin and is usually as large or larger. The real moments on neptunium, and their order, may be quite different, or they may vanish.", "r²SCAN puts the filled 5f levels of neptunium too high and the empty ones too low, so the real gap may be much wider than r²SCAN's, as it was by 1.5 to 2 eV in our tests of three dioxides.", "With spin–orbit coupling a gap in r²SCAN is usually too narrow, so it needn't be nearer the real one than the gap without."], "caution": "Some of these results are doubtful; see the notes after them.", "values": {"magnetic_order": "antiferromagnetic", "kind_of_order_is_decided_in_this_method": true, "net_moment_μB_per_formula_unit": 0.0, "site_moments_μB": {"Np": [0.98, -0.98], "O2": [0.05, -0.05], "O3": [0.04, -0.04]}, "with_spin_orbit": {"sizes_of_spin_moments_μB": {"Np": 0.9}}, "without_it_on_the_same_k_points": {"sizes_of_spin_moments_μB": {"Np": 0.98}}, "list_of_orders": [{"order": "spins opposed in all of the Np–Np pairs at 4.22 Å, none at 5.97 Å, all at 6.78 Å and none at 6.80 Å", "energy_meV_per_magnetic_atom": -1.8}, {"order": "spins opposed in all of the Np–Np pairs at 4.22 Å, all at 5.97 Å, half at 6.78 Å and half at 6.80 Å", "energy_meV_per_magnetic_atom": -1.8}, {"order": "the ground state's order (spins opposed in all of the Np–Np pairs at 4.22 Å, none at 5.97 Å, none at 6.78 Å and all at 6.80 Å)", "energy_meV_per_magnetic_atom": -1.8}, {"order": "spins opposed in half of the Np–Np pairs at 4.22 Å, none at 5.97 Å, all at 6.78 Å and half at 6.80 Å", "energy_meV_per_magnetic_atom": -0.9}, {"order": "parallel spins", "energy_meV_per_magnetic_atom": 0}]}, "structure": {"cell": {"a": 12.175, "b": 5.97, "c": 8.439, "beta": 109.91}, "sites": [["Ba", "8f", 0.1666, 0.4655, 0.3318], ["Np", "4a", 0, 0, 0], ["O", "4e", 0, 0.1096, 0.25], ["O", "8f", 0.128, 0.22, 0.0341], ["O", "8f", 0.1286, 0.2355, 0.5923]], "relaxed_in": "r²SCAN", "starting_structure": "a calculated one from the Alexandria database"}, "ground_state": {"method": "r²SCAN", "program": "dft", "energy_above_hull_meV_per_atom": 0}, "notes_on_the_results": {"notes": ["By their coarse meshes of k-points, the list's energies can be several meV off.", "Spins are opposed in all of the Np–Np pairs at 4.22 Å and in none at 5.97 Å. The spins form alternating (001) layers, 4.0 Å apart. The pairs that O bridges at over 140° are Np–O–Np at 4.22 Å (146°), all opposed.", "This is the lowest state found from nine collinear starts. The list's distances and energies, per Np, are from rougher runs with fewer k-points, on the structure relaxed from parallel spins. With the full k-points, and relaxed only where that promised a gain, this state lies 1.8 meV per Np below parallel spins. Relaxing this order promised next to no gain, so its structure is the one to which the parallel start relaxed. The list leaves out further states, from −0.9 up."]}}